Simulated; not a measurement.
{"material": "amorphous Si₀.₈Be₀.₂O₁.₈ on 4H-SiC", "family": "amorphous insulators on GaN and silicon carbide", "design": {"channel": "4H-SiC", "host": "Si", "guest": "Be", "share": 0.2, "nitrogen": 0}, "what": "one periodic stack of amorphous Si₀.₈Be₀.₂O₁.₈ and 4H-SiC(0001), with two interfaces", "formula": "Be8C120H24O84Si152", "method": "Quenched from the melt with the learned potential PET-MAD, and partly relaxed in r²SCAN with the channel's inner planes held. The barriers use this stack's line-up, HSE06 edges for the channel, and dielectric-dependent PBE0 edges for the vibrating glass. The channel is two mirrored halves, whose backs are capped with hydrogen and face each other across a gap.", "check_against_measurements": {"summary": "Barriers for holes were compared with 18 photoemission values from three groups, mostly of simple oxides on GaN. A change of insulator within one group's values was 0.63 eV off, against 1.03 eV for predicting no change, but among the metal oxides alone it was hardly better than predicting no change. Barriers for electrons failed the same check (1.6 eV off, no better than no change), and oxynitrides, the interface's own dipole and the other properties are unchecked.", "properties": {"barrier for holes": {"bar": "missed, with an error in a change of 0.63 eV, where 0.5 was allowed and predicting no change gives 1.03", "least_change_taken_as_resolved": "0.65 eV"}}, "failed": {"barrier for electrons": "an error in a change of 1.63 eV, against a bar of 0.50 and 1.60 for predicting no change"}}, "known_limit": "Against 12 measured cases on GaN and SiC, ten of this method's conduction edges were within about 0.8 eV, as often high as low. MgO's was about 3 eV too low, and that of an oxide of Al and Ti 1.5 eV too high. So a change in the barrier for electrons between insulators was no better than predicting none.", "caveats": ["By our own rule, a cell is partly crystallised if its cations' strongest Bragg peak is over half a perfect crystal's. Glassy ones have 0.15 to 0.4 of it, and some lie between.", "The hybrid's gaps of these glasses can miss those of real films by about 2 eV either way. Silica's is 9.9 eV against a measured 8.9 (Afanas'ev and Stesmans, 2000), and MgO's barriers on GaN are 2.3 eV for holes and 0.1 for electrons, against a measured 1.2 and 2.8 (Supardan and colleagues, 2019)."], "against_photoemission": "This very pair wasn't compared. In the check's SiO₂ on 4H-SiC, the insulator's conduction edge over the channel's valence edge is 0.13 eV above one group's measured value, and the barrier for holes is 0.88 eV above one group's measured value. This design may miss by another amount.", "quench_ps": 13.8, "partly_crystallised": false, "strongest_bragg_peak_of_the_cations": 0.204, "barriers_ev": {"electrons": 2.446, "holes": 3.708}, "r2scan_gap_at_one_k_point_ev": 2.532, "largest_force_left_ev_angstrom": 0.028, "structure_from_learned_potential": {"lattice_angstrom": [[9.228, 5.328, 0.0], [-9.228, 5.328, 0.0], [0.0, 0.0, 47.048]], "sites_fractional": [["Si", 0.9923, 0.4999, 0.5829], ["Si", 0.1597, 0.8318, 0.5833], ["Si", 0.9999, 0.999, 0.5803], ["Si", 0.1615, 0.3358, 0.5812], ["Si", 0.332, 0.6739, 0.5837], ["Si", 0.3273, 0.1727, 0.5818], ["Si", 0.4971, 0.5059, 0.5831], ["Si", 0.6674, 0.8361, 0.5818], ["Si", 0.4973, 0.0004, 0.5823], ["Si", 0.6595, 0.3317, 0.5832], ["Si", 0.8269, 0.6687, 0.5835], ["Si", 0.8367, 0.1682, 0.5835], ["C", 0.163, 0.6665, 0.5699], ["C", 0.3298, 0.0031, 0.5702], ["C", 0.1629, 0.1699, 0.5676], ["C", 0.33, 0.5043, 0.5703], ["C", 0.4985, 0.8353, 0.5689], ["C", 0.4962, 0.337, 0.5697], ["C", 0.6624, 0.6673, 0.5684], ["C", 0.8341, 0.003, 0.5688], ["C", 0.6669, 0.1673, 0.5705], ["C", 0.8266, 0.5004, 0.57], ["C", 0.9956, 0.831, 0.5685], ["C", 0.9961, 0.3358, 0.5687], ["Si", 0.166, 0.6664, 0.5294], ["Si", 0.3325, 0.0005, 0.5294], ["Si", 0.1661, 0.1672, 0.5282], ["Si", 0.3331, 0.5014, 0.5293], ["Si", 0.4995, 0.8333, 0.529], ["Si", 0.4996, 0.3344, 0.5292], ["Si", 0.6659, 0.6664, 0.5289], ["Si", 0.8335, 0.0007, 0.5288], ["Si", 0.6671, 0.1668, 0.5295], ["Si", 0.832, 0.5001, 0.5295], ["Si", 0.999, 0.8323, 0.5288], ["Si", 0.9991, 0.3336, 0.5288], ["C", 0.1667, 0.5, 0.5157], ["C", 0.3333, 0.8333, 0.5157], ["C", 0.1667, 1.0, 0.5157], ["C", 0.3333, 0.3333, 0.5157], ["C", 0.5, 0.6667, 0.5157], ["C", 0.5, 0.1667, 0.5157], ["C", 0.6667, 0.5, 0.5157], ["C", 0.8333, 0.8333, 0.5157], ["C", 0.6667, 1.0, 0.5157], ["C", 0.8333, 0.3333, 0.5157], ["C", 0.0, 0.6667, 0.5157], ["C", 0.0, 0.1667, 0.5157], ["Si", 0.1667, 0.5, 0.4754], ["Si", 0.3333, 0.8333, 0.4754], ["Si", 0.1667, 1.0, 0.4754], ["Si", 0.3333, 0.3333, 0.4754], ["Si", 0.5, 0.6667, 0.4754], ["Si", 0.5, 0.1667, 0.4754], ["Si", 0.6667, 0.5, 0.4754], ["Si", 0.8333, 0.8333, 0.4754], ["Si", 0.6667, 1.0, 0.4754], ["Si", 0.8333, 0.3333, 0.4754], ["Si", 0.0, 0.6667, 0.4754], ["Si", 0.0, 0.1667, 0.4754], ["C", 0.1667, 0.6667, 0.462], ["C", 0.3333, 0.0, 0.462], ["C", 0.1667, 0.1667, 0.462], ["C", 0.3333, 0.5, 0.462], ["C", 0.5, 0.8333, 0.462], ["C", 0.5, 0.3333, 0.462], ["C", 0.6667, 0.6667, 0.462], ["C", 0.8333, 0.0, 0.462], ["C", 0.6667, 0.1667, 0.462], ["C", 0.8333, 0.5, 0.462], ["C", 0.0, 0.8333, 0.462], ["C", 0.0, 0.3333, 0.462], ["Si", 0.1667, 0.6667, 0.4219], ["Si", 0.3333, 0.0, 0.4219], ["Si", 0.1667, 0.1667, 0.4219], ["Si", 0.3333, 0.5, 0.4219], ["Si", 0.5, 0.8333, 0.4219], ["Si", 0.5, 0.3333, 0.4219], ["Si", 0.6667, 0.6667, 0.4219], ["Si", 0.8333, 0.0, 0.4219], ["Si", 0.6667, 0.1667, 0.4219], ["Si", 0.8333, 0.5, 0.4219], ["Si", 0.0, 0.8333, 0.4219], ["Si", 0.0, 0.3333, 0.4219], ["C", 1.0, 0.5, 0.4087], ["C", 0.1667, 0.8333, 0.4087], ["C", 0.0, 0.0, 0.4087], ["C", 0.1667, 0.3333, 0.4087], ["C", 0.3333, 0.6667, 0.4087], ["C", 0.3333, 0.1667, 0.4087], ["C", 0.5, 0.5, 0.4087], ["C", 0.6667, 0.8333, 0.4087], ["C", 0.5, 1.0, 0.4087], ["C", 0.6667, 0.3333, 0.4087], ["C", 0.8333, 0.6667, 0.4087], ["C", 0.8333, 0.1667, 0.4087], ["Si", 1.0, 0.5, 0.3684], ["Si", 0.1667, 0.8333, 0.3684], ["Si", 0.0, 0.0, 0.3684], ["Si", 0.1667, 0.3333, 0.3684], ["Si", 0.3333, 0.6667, 0.3684], ["Si", 0.3333, 0.1667, 0.3684], ["Si", 0.5, 0.5, 0.3684], ["Si", 0.6667, 0.8333, 0.3684], ["Si", 0.5, 1.0, 0.3684], ["Si", 0.6667, 0.3333, 0.3684], ["Si", 0.8333, 0.6667, 0.3684], ["Si", 0.8333, 0.1667, 0.3684], ["C", 0.1667, 0.6667, 0.355], ["C", 0.3333, 0.0, 0.355], ["C", 0.1667, 0.1667, 0.355], ["C", 0.3333, 0.5, 0.355], ["C", 0.5, 0.8333, 0.355], ["C", 0.5, 0.3333, 0.355], ["C", 0.6667, 0.6667, 0.355], ["C", 0.8333, 0.0, 0.355], ["C", 0.6667, 0.1667, 0.355], ["C", 0.8333, 0.5, 0.355], ["C", 0.0, 0.8333, 0.355], ["C", 0.0, 0.3333, 0.355], ["H", 0.1667, 0.6667, 0.3323], ["H", 0.3333, 0.0, 0.3323], ["H", 0.1667, 0.1667, 0.3323], ["H", 0.3333, 0.5, 0.3323], ["H", 0.5, 0.8333, 0.3323], ["H", 0.5, 0.3333, 0.3323], ["H", 0.6667, 0.6667, 0.3323], ["H", 0.8333, 0.0, 0.3323], ["H", 0.6667, 0.1667, 0.3323], ["H", 0.8333, 0.5, 0.3323], ["H", 0.0, 0.8333, 0.3323], ["H", 0.0, 0.3333, 0.3323], ["Si", 0.003, 0.517, 0.9975], ["Si", 0.1712, 0.8404, 0.0027], ["Si", 0.0018, 0.0019, 0.0023], ["Si", 0.1672, 0.331, 0.9985], ["Si", 0.336, 0.6677, 0.9962], ["Si", 0.3331, 0.1691, 0.0009], ["Si", 0.5058, 0.5043, 0.9994], ["Si", 0.6698, 0.8341, 0.0001], ["Si", 0.5054, 0.007, 0.0003], ["Si", 0.6705, 0.3347, 0.0009], ["Si", 0.8323, 0.6696, 0.0022], ["Si", 0.8351, 0.1693, 0.0017], ["C", 0.1726, 0.6709, 0.0126], ["C", 0.3387, 0.0058, 0.0139], ["C", 0.1677, 0.1694, 0.015], ["C", 0.3347, 0.5009, 0.0109], ["C", 0.5007, 0.8348, 0.0113], ["C", 0.5025, 0.3359, 0.0126], ["C", 0.6664, 0.6686, 0.015], ["C", 0.8342, 0.0015, 0.0138], ["C", 0.6694, 0.1695, 0.0153], ["C", 0.8349, 0.5034, 0.0134], ["C", 0.0005, 0.8345, 0.0148], ["C", 0.004, 0.3426, 0.0107], ["Si", 0.168, 0.6665, 0.0531], ["Si", 0.3346, 0.0013, 0.0539], ["Si", 0.167, 0.1676, 0.0542], ["Si", 0.3334, 0.5003, 0.0524], ["Si", 0.4995, 0.833, 0.0527], ["Si", 0.5004, 0.334, 0.0533], ["Si", 0.6662, 0.6668, 0.0542], ["Si", 0.833, 0.9998, 0.0539], ["Si", 0.6668, 0.167, 0.0543], ["Si", 0.8339, 0.5002, 0.0536], ["Si", 0.9998, 0.8334, 0.0543], ["Si", 0.0013, 0.336, 0.0526], ["C", 0.1667, 0.5, 0.0668], ["C", 0.3333, 0.8333, 0.0668], ["C", 0.1667, 1.0, 0.0668], ["C", 0.3333, 0.3333, 0.0668], ["C", 0.5, 0.6667, 0.0668], ["C", 0.5, 0.1667, 0.0668], ["C", 0.6667, 0.5, 0.0668], ["C", 0.8333, 0.8333, 0.0668], ["C", 0.6667, 1.0, 0.0668], ["C", 0.8333, 0.3333, 0.0668], ["C", 0.0, 0.6667, 0.0668], ["C", 0.0, 0.1667, 0.0668], ["Si", 0.1667, 0.5, 0.107], ["Si", 0.3333, 0.8333, 0.107], ["Si", 0.1667, 1.0, 0.107], ["Si", 0.3333, 0.3333, 0.107], ["Si", 0.5, 0.6667, 0.107], ["Si", 0.5, 0.1667, 0.107], ["Si", 0.6667, 0.5, 0.107], ["Si", 0.8333, 0.8333, 0.107], ["Si", 0.6667, 1.0, 0.107], ["Si", 0.8333, 0.3333, 0.107], ["Si", 0.0, 0.6667, 0.107], ["Si", 0.0, 0.1667, 0.107], ["C", 0.1667, 0.6667, 0.1204], ["C", 0.3333, 0.0, 0.1204], ["C", 0.1667, 0.1667, 0.1204], ["C", 0.3333, 0.5, 0.1204], ["C", 0.5, 0.8333, 0.1204], ["C", 0.5, 0.3333, 0.1204], ["C", 0.6667, 0.6667, 0.1204], ["C", 0.8333, 0.0, 0.1204], ["C", 0.6667, 0.1667, 0.1204], ["C", 0.8333, 0.5, 0.1204], ["C", 0.0, 0.8333, 0.1204], ["C", 0.0, 0.3333, 0.1204], ["Si", 0.1667, 0.6667, 0.1606], ["Si", 0.3333, 0.0, 0.1606], ["Si", 0.1667, 0.1667, 0.1606], ["Si", 0.3333, 0.5, 0.1606], ["Si", 0.5, 0.8333, 0.1606], ["Si", 0.5, 0.3333, 0.1606], ["Si", 0.6667, 0.6667, 0.1606], ["Si", 0.8333, 0.0, 0.1606], ["Si", 0.6667, 0.1667, 0.1606], ["Si", 0.8333, 0.5, 0.1606], ["Si", 0.0, 0.8333, 0.1606], ["Si", 0.0, 0.3333, 0.1606], ["C", 1.0, 0.5, 0.1738], ["C", 0.1667, 0.8333, 0.1738], ["C", 0.0, 0.0, 0.1738], ["C", 0.1667, 0.3333, 0.1738], ["C", 0.3333, 0.6667, 0.1738], ["C", 0.3333, 0.1667, 0.1738], ["C", 0.5, 0.5, 0.1738], ["C", 0.6667, 0.8333, 0.1738], ["C", 0.5, 1.0, 0.1738], ["C", 0.6667, 0.3333, 0.1738], ["C", 0.8333, 0.6667, 0.1738], ["C", 0.8333, 0.1667, 0.1738], ["Si", 1.0, 0.5, 0.2141], ["Si", 0.1667, 0.8333, 0.2141], ["Si", 0.0, 0.0, 0.2141], ["Si", 0.1667, 0.3333, 0.2141], ["Si", 0.3333, 0.6667, 0.2141], ["Si", 0.3333, 0.1667, 0.2141], ["Si", 0.5, 0.5, 0.2141], ["Si", 0.6667, 0.8333, 0.2141], ["Si", 0.5, 1.0, 0.2141], ["Si", 0.6667, 0.3333, 0.2141], ["Si", 0.8333, 0.6667, 0.2141], ["Si", 0.8333, 0.1667, 0.2141], ["C", 0.1667, 0.6667, 0.2275], ["C", 0.3333, 0.0, 0.2275], ["C", 0.1667, 0.1667, 0.2275], ["C", 0.3333, 0.5, 0.2275], ["C", 0.5, 0.8333, 0.2275], ["C", 0.5, 0.3333, 0.2275], ["C", 0.6667, 0.6667, 0.2275], ["C", 0.8333, 0.0, 0.2275], ["C", 0.6667, 0.1667, 0.2275], ["C", 0.8333, 0.5, 0.2275], ["C", 0.0, 0.8333, 0.2275], ["C", 0.0, 0.3333, 0.2275], ["H", 0.1667, 0.6667, 0.2502], ["H", 0.3333, 0.0, 0.2502], ["H", 0.1667, 0.1667, 0.2502], ["H", 0.3333, 0.5, 0.2502], ["H", 0.5, 0.8333, 0.2502], ["H", 0.5, 0.3333, 0.2502], ["H", 0.6667, 0.6667, 0.2502], ["H", 0.8333, 0.0, 0.2502], ["H", 0.6667, 0.1667, 0.2502], ["H", 0.8333, 0.5, 0.2502], ["H", 0.0, 0.8333, 0.2502], ["H", 0.0, 0.3333, 0.2502], ["O", 0.4179, 0.6335, 0.7944], ["O", 0.6761, 0.8131, 0.9655], ["O", 0.6388, 0.6873, 0.6604], ["O", 0.0402, 0.6377, 0.6637], ["Si", 0.2278, 0.6035, 0.8683], ["O", 0.1599, 0.711, 0.866], ["Si", 0.9507, 0.4784, 0.6518], ["Si", 0.6196, 0.3122, 0.6514], ["O", 0.1735, 0.8395, 0.7692], ["O", 0.2877, 0.5887, 0.8994], ["O", 0.7212, 0.1913, 0.9215], ["O", 0.4928, 0.987, 0.6171], ["O", 0.6337, 0.0448, 0.8765], ["O", 0.63, 0.165, 0.8295], ["Si", 0.5539, 0.0103, 0.8447], ["O", 0.7728, 0.6693, 0.8657], ["Si", 0.1585, 0.0995, 0.6352], ["Si", 0.3084, 0.1604, 0.7242], ["O", 0.2853, 0.2619, 0.7018], ["O", 0.8122, 0.6754, 0.6176], ["O", 0.1037, 0.4483, 0.8558], ["O", 0.2091, 0.4596, 0.7186], ["O", 0.581, 0.7826, 0.7108], ["Si", 0.6494, 0.5506, 0.8451], ["Si", 0.6096, 0.6639, 0.7273], ["O", 0.0219, 0.2406, 0.7514], ["O", 0.024, 0.0765, 0.7927], ["Si", 0.7499, 0.7667, 0.8895], ["Be", 0.1391, 0.7705, 0.6472], ["Si", 0.7107, 0.3237, 0.8155], ["O", 0.6432, 0.3097, 0.7846], ["O", 0.5489, 0.407, 0.6619], ["O", 0.1488, 0.3286, 0.6162], ["Si", 0.3474, 0.0297, 0.6734], ["O", 0.0622, 0.1529, 0.6562], ["O", 0.8193, 0.672, 0.9675], ["Si", 0.6438, 0.8302, 0.6786], ["O", 0.1975, 0.7271, 0.9245], ["O", 0.6809, 0.8377, 0.6157], ["Be", 0.9731, 0.1126, 0.8171], ["Si", 0.9451, 0.3268, 0.8468], ["O", 0.8162, 0.1623, 0.9674], ["O", 0.372, 0.1008, 0.7918], ["O", 0.3238, 0.0353, 0.707], ["O", 0.1706, 0.8523, 0.9686], ["O", 0.7633, 0.7001, 0.7146], ["O", 0.0092, 0.3666, 0.6609], ["O", 0.1632, 0.2975, 0.9637], ["Be", 0.9626, 0.4871, 0.7877], ["O", 0.9928, 0.7254, 0.7318], ["O", 0.6926, 0.6708, 0.9189], ["O", 0.5027, 0.4527, 0.8634], ["O", 0.483, 0.8465, 0.9195], ["Si", 0.2156, 0.8768, 0.8564], ["O", 0.51, 0.1512, 0.6645], ["Be", 0.5817, 0.8918, 0.8948], ["O", 0.9046, 0.9141, 0.8942], ["Si", 0.2655, 0.9254, 0.7964], ["Si", 0.0405, 0.6797, 0.7604], ["O", 0.3923, 0.9627, 0.855], ["O", 0.4594, 0.2435, 0.7423], ["O", 0.3577, 0.6663, 0.8457], ["Si", 0.6897, 0.2108, 0.8893], ["O", 0.3059, 0.1883, 0.6164], ["O", 0.6298, 0.624, 0.817], ["O", 0.1677, 0.9, 0.825], ["Si", 0.9266, 0.8288, 0.7221], ["O", 0.9294, 0.6084, 0.7869], ["O", 0.309, 0.8681, 0.6604], ["O", 0.4793, 0.5072, 0.7189], ["O", 0.7027, 0.4379, 0.8357], ["O", 0.5355, 0.5265, 0.9648], ["O", 0.5649, 0.2508, 0.8884], ["O", 0.6198, 0.6621, 0.7617], ["O", 0.7835, 0.3897, 0.6627], ["O", 0.1856, 0.1112, 0.7481], ["O", 0.8644, 0.1749, 0.6185], ["O", 0.632, 0.3094, 0.6173], ["O", 0.311, 0.1653, 0.9664], ["Si", 0.0109, 0.2568, 0.638], ["O", 0.0058, 0.5687, 0.9636], ["Si", 0.323, 0.431, 0.7028], ["O", 0.1513, 0.8235, 0.6171], ["O", 0.8893, 0.3725, 0.8152], ["Si", 0.4253, 0.7523, 0.8165], ["Be", 0.7328, 0.7463, 0.6305], ["O", 0.8348, 0.3173, 0.8716], ["Si", 0.6813, 0.1742, 0.9542], ["O", 0.3593, 0.4914, 0.6696], ["Be", 0.0957, 0.4024, 0.7419], ["Si", 0.0569, 0.9371, 0.9056], ["Si", 0.4224, 0.8484, 0.6381], ["Si", 0.5016, 0.5207, 0.6521], ["O", 0.163, 0.9504, 0.8797], ["O", 0.6345, 0.8072, 0.8794], ["O", 0.9339, 0.1756, 0.8402], ["Si", 0.1602, 0.1476, 0.9533], ["O", 0.9726, 0.4847, 0.6171], ["O", 0.342, 0.7005, 0.619], ["O", 0.0156, 0.0144, 0.9679], ["O", 0.3355, 0.6581, 0.9609], ["O", 0.2128, 0.0328, 0.6589], ["O", 0.6801, 0.318, 0.9663], ["Si", 0.4737, 0.2589, 0.7761], ["Be", 0.9558, 0.0139, 0.6788], ["Si", 0.0811, 0.7255, 0.9457], ["O", 0.9138, 0.9362, 0.7459], ["O", 0.7996, 0.9661, 0.6754], ["Si", 0.5284, 0.5717, 0.7889], ["O", 0.5782, 0.8951, 0.8269], ["O", 0.5282, 0.8549, 0.6621], ["Si", 0.032, 0.0975, 0.7585], ["O", 0.0091, 0.9317, 0.6958], ["O", 0.49, 0.5173, 0.6179], ["O", 0.0069, 0.7939, 0.9254], ["O", 0.1457, 0.0976, 0.9206], ["O", 0.3499, 0.8361, 0.8027], ["Be", 0.5083, 0.3398, 0.8789], ["O", 0.061, 0.5253, 0.7598], ["Si", 0.6802, 0.6718, 0.9525], ["O", 0.0212, 0.0004, 0.615], ["O", 0.5297, 0.0358, 0.9657], ["O", 0.4514, 0.3944, 0.7866], ["Si", 0.3351, 0.7044, 0.9268]]}, "structure_after_r2scan": {"lattice_angstrom": [[9.228, 5.328, 0.0], [-9.228, 5.328, 0.0], [0.0, 0.0, 47.048]], "sites_fractional": [["Si", 0.9929, 0.4966, 0.5827], ["Si", 0.1599, 0.8284, 0.5831], ["Si", 0.001, 0.9961, 0.5802], ["Si", 0.1624, 0.3326, 0.5811], ["Si", 0.333, 0.6707, 0.5833], ["Si", 0.3283, 0.1692, 0.5816], ["Si", 0.4974, 0.5017, 0.5827], ["Si", 0.6672, 0.8327, 0.5816], ["Si", 0.4987, 0.9974, 0.5822], ["Si", 0.6607, 0.329, 0.5829], ["Si", 0.8278, 0.666, 0.5831], ["Si", 0.8377, 0.1652, 0.5833], ["C", 0.1635, 0.6634, 0.5699], ["C", 0.3308, 0.0002, 0.5703], ["C", 0.1638, 0.1673, 0.5676], ["C", 0.3307, 0.5013, 0.5702], ["C", 0.4992, 0.8328, 0.5687], ["C", 0.4971, 0.334, 0.5696], ["C", 0.6625, 0.6644, 0.5683], ["C", 0.8344, 0.9997, 0.5689], ["C", 0.6677, 0.1649, 0.5705], ["C", 0.8277, 0.4979, 0.5699], ["C", 0.9964, 0.8287, 0.5683], ["C", 0.9972, 0.3332, 0.5687], ["Si", 0.166, 0.6658, 0.5294], ["Si", 0.3326, 0.9999, 0.5295], ["Si", 0.1661, 0.1667, 0.5283], ["Si", 0.333, 0.5008, 0.5293], ["Si", 0.4997, 0.8328, 0.5289], ["Si", 0.4997, 0.3339, 0.5292], ["Si", 0.6658, 0.6659, 0.5289], ["Si", 0.8335, 0.0001, 0.5289], ["Si", 0.6674, 0.1663, 0.5295], ["Si", 0.8321, 0.4998, 0.5295], ["Si", 0.9991, 0.8319, 0.5288], ["Si", 0.9992, 0.3331, 0.5289], ["C", 0.1667, 0.5, 0.5157], ["C", 0.3333, 0.8333, 0.5157], ["C", 0.1667, 1.0, 0.5157], ["C", 0.3333, 0.3333, 0.5157], ["C", 0.5, 0.6667, 0.5157], ["C", 0.5, 0.1667, 0.5157], ["C", 0.6667, 0.5, 0.5157], ["C", 0.8333, 0.8333, 0.5157], ["C", 0.6667, 1.0, 0.5157], ["C", 0.8333, 0.3333, 0.5157], ["C", 0.0, 0.6667, 0.5157], ["C", 0.0, 0.1667, 0.5157], ["Si", 0.1667, 0.5, 0.4754], ["Si", 0.3333, 0.8333, 0.4754], ["Si", 0.1667, 1.0, 0.4754], ["Si", 0.3333, 0.3333, 0.4754], ["Si", 0.5, 0.6667, 0.4754], ["Si", 0.5, 0.1667, 0.4754], ["Si", 0.6667, 0.5, 0.4754], ["Si", 0.8333, 0.8333, 0.4754], ["Si", 0.6667, 1.0, 0.4754], ["Si", 0.8333, 0.3333, 0.4754], ["Si", 0.0, 0.6667, 0.4754], ["Si", 0.0, 0.1667, 0.4754], ["C", 0.1667, 0.6667, 0.462], ["C", 0.3333, 0.0, 0.462], ["C", 0.1667, 0.1667, 0.462], ["C", 0.3333, 0.5, 0.462], ["C", 0.5, 0.8333, 0.462], ["C", 0.5, 0.3333, 0.462], ["C", 0.6667, 0.6667, 0.462], ["C", 0.8333, 0.0, 0.462], ["C", 0.6667, 0.1667, 0.462], ["C", 0.8333, 0.5, 0.462], ["C", 0.0, 0.8333, 0.462], ["C", 0.0, 0.3333, 0.462], ["Si", 0.1667, 0.6667, 0.4219], ["Si", 0.3333, 0.0, 0.4219], ["Si", 0.1667, 0.1667, 0.4219], ["Si", 0.3333, 0.5, 0.4219], ["Si", 0.5, 0.8333, 0.4219], ["Si", 0.5, 0.3333, 0.4219], ["Si", 0.6667, 0.6667, 0.4219], ["Si", 0.8333, 0.0, 0.4219], ["Si", 0.6667, 0.1667, 0.4219], ["Si", 0.8333, 0.5, 0.4219], ["Si", 0.0, 0.8333, 0.4219], ["Si", 0.0, 0.3333, 0.4219], ["C", 1.0, 0.5, 0.4087], ["C", 0.1667, 0.8333, 0.4087], ["C", 0.0, 0.0, 0.4087], ["C", 0.1667, 0.3333, 0.4087], ["C", 0.3333, 0.6667, 0.4087], ["C", 0.3333, 0.1667, 0.4087], ["C", 0.5, 0.5, 0.4087], ["C", 0.6667, 0.8333, 0.4087], ["C", 0.5, 1.0, 0.4087], ["C", 0.6667, 0.3333, 0.4087], ["C", 0.8333, 0.6667, 0.4087], ["C", 0.8333, 0.1667, 0.4087], ["Si", 1.0, 0.5, 0.3684], ["Si", 0.1667, 0.8333, 0.3684], ["Si", 0.0, 0.0, 0.3684], ["Si", 0.1667, 0.3333, 0.3684], ["Si", 0.3333, 0.6667, 0.3684], ["Si", 0.3333, 0.1667, 0.3684], ["Si", 0.5, 0.5, 0.3684], ["Si", 0.6667, 0.8333, 0.3684], ["Si", 0.5, 1.0, 0.3684], ["Si", 0.6667, 0.3333, 0.3684], ["Si", 0.8333, 0.6667, 0.3684], ["Si", 0.8333, 0.1667, 0.3684], ["C", 0.1667, 0.6667, 0.355], ["C", 0.3333, 0.0, 0.355], ["C", 0.1667, 0.1667, 0.355], ["C", 0.3333, 0.5, 0.355], ["C", 0.5, 0.8333, 0.355], ["C", 0.5, 0.3333, 0.355], ["C", 0.6667, 0.6667, 0.355], ["C", 0.8333, 0.0, 0.355], ["C", 0.6667, 0.1667, 0.355], ["C", 0.8333, 0.5, 0.355], ["C", 0.0, 0.8333, 0.355], ["C", 0.0, 0.3333, 0.355], ["H", 0.1667, 0.6667, 0.3323], ["H", 0.3333, 0.0, 0.3323], ["H", 0.1667, 0.1667, 0.3323], ["H", 0.3333, 0.5, 0.3323], ["H", 0.5, 0.8333, 0.3323], ["H", 0.5, 0.3333, 0.3323], ["H", 0.6667, 0.6667, 0.3323], ["H", 0.8333, 0.0, 0.3323], ["H", 0.6667, 0.1667, 0.3323], ["H", 0.8333, 0.5, 0.3323], ["H", 0.0, 0.8333, 0.3323], ["H", 0.0, 0.3333, 0.3323], ["Si", 0.0027, 0.5135, 0.9977], ["Si", 0.171, 0.8377, 0.0023], ["Si", 0.0014, 0.9994, 0.0021], ["Si", 0.167, 0.3281, 0.998], ["Si", 0.335, 0.6647, 0.9966], ["Si", 0.3329, 0.1667, 0.0006], ["Si", 0.5053, 0.5025, 0.9995], ["Si", 0.6697, 0.8324, 1.0], ["Si", 0.5045, 0.0043, 0.0002], ["Si", 0.6702, 0.333, 0.0007], ["Si", 0.8328, 0.6677, 0.0023], ["Si", 0.835, 0.1674, 0.0014], ["C", 0.1721, 0.6688, 0.0127], ["C", 0.3381, 0.0036, 0.0137], ["C", 0.1676, 0.1673, 0.0147], ["C", 0.3341, 0.4984, 0.0109], ["C", 0.5006, 0.8328, 0.0112], ["C", 0.5021, 0.334, 0.0123], ["C", 0.6667, 0.6674, 0.015], ["C", 0.8343, 0.0, 0.0136], ["C", 0.6692, 0.1677, 0.0151], ["C", 0.8347, 0.5011, 0.0134], ["C", 0.0011, 0.833, 0.0146], ["C", 0.0041, 0.3402, 0.0105], ["Si", 0.1679, 0.6662, 0.0531], ["Si", 0.3346, 0.0009, 0.0537], ["Si", 0.167, 0.1672, 0.054], ["Si", 0.3331, 0.4996, 0.0524], ["Si", 0.4995, 0.8327, 0.0527], ["Si", 0.5003, 0.3335, 0.0532], ["Si", 0.6663, 0.6666, 0.0542], ["Si", 0.833, 0.9995, 0.0537], ["Si", 0.6668, 0.1667, 0.0542], ["Si", 0.8337, 0.4997, 0.0536], ["Si", 0.9999, 0.8332, 0.0542], ["Si", 0.0013, 0.3355, 0.0525], ["C", 0.1667, 0.5, 0.0668], ["C", 0.3333, 0.8333, 0.0668], ["C", 0.1667, 1.0, 0.0668], ["C", 0.3333, 0.3333, 0.0668], ["C", 0.5, 0.6667, 0.0668], ["C", 0.5, 0.1667, 0.0668], ["C", 0.6667, 0.5, 0.0668], ["C", 0.8333, 0.8333, 0.0668], ["C", 0.6667, 1.0, 0.0668], ["C", 0.8333, 0.3333, 0.0668], ["C", 0.0, 0.6667, 0.0668], ["C", 0.0, 0.1667, 0.0668], ["Si", 0.1667, 0.5, 0.107], ["Si", 0.3333, 0.8333, 0.107], ["Si", 0.1667, 1.0, 0.107], ["Si", 0.3333, 0.3333, 0.107], ["Si", 0.5, 0.6667, 0.107], ["Si", 0.5, 0.1667, 0.107], ["Si", 0.6667, 0.5, 0.107], ["Si", 0.8333, 0.8333, 0.107], ["Si", 0.6667, 1.0, 0.107], ["Si", 0.8333, 0.3333, 0.107], ["Si", 0.0, 0.6667, 0.107], ["Si", 0.0, 0.1667, 0.107], ["C", 0.1667, 0.6667, 0.1204], ["C", 0.3333, 0.0, 0.1204], ["C", 0.1667, 0.1667, 0.1204], ["C", 0.3333, 0.5, 0.1204], ["C", 0.5, 0.8333, 0.1204], ["C", 0.5, 0.3333, 0.1204], ["C", 0.6667, 0.6667, 0.1204], ["C", 0.8333, 0.0, 0.1204], ["C", 0.6667, 0.1667, 0.1204], ["C", 0.8333, 0.5, 0.1204], ["C", 0.0, 0.8333, 0.1204], ["C", 0.0, 0.3333, 0.1204], ["Si", 0.1667, 0.6667, 0.1606], ["Si", 0.3333, 0.0, 0.1606], ["Si", 0.1667, 0.1667, 0.1606], ["Si", 0.3333, 0.5, 0.1606], ["Si", 0.5, 0.8333, 0.1606], ["Si", 0.5, 0.3333, 0.1606], ["Si", 0.6667, 0.6667, 0.1606], ["Si", 0.8333, 0.0, 0.1606], ["Si", 0.6667, 0.1667, 0.1606], ["Si", 0.8333, 0.5, 0.1606], ["Si", 0.0, 0.8333, 0.1606], ["Si", 0.0, 0.3333, 0.1606], ["C", 1.0, 0.5, 0.1738], ["C", 0.1667, 0.8333, 0.1738], ["C", 0.0, 0.0, 0.1738], ["C", 0.1667, 0.3333, 0.1738], ["C", 0.3333, 0.6667, 0.1738], ["C", 0.3333, 0.1667, 0.1738], ["C", 0.5, 0.5, 0.1738], ["C", 0.6667, 0.8333, 0.1738], ["C", 0.5, 1.0, 0.1738], ["C", 0.6667, 0.3333, 0.1738], ["C", 0.8333, 0.6667, 0.1738], ["C", 0.8333, 0.1667, 0.1738], ["Si", 1.0, 0.5, 0.2141], ["Si", 0.1667, 0.8333, 0.2141], ["Si", 0.0, 0.0, 0.2141], ["Si", 0.1667, 0.3333, 0.2141], ["Si", 0.3333, 0.6667, 0.2141], ["Si", 0.3333, 0.1667, 0.2141], ["Si", 0.5, 0.5, 0.2141], ["Si", 0.6667, 0.8333, 0.2141], ["Si", 0.5, 1.0, 0.2141], ["Si", 0.6667, 0.3333, 0.2141], ["Si", 0.8333, 0.6667, 0.2141], ["Si", 0.8333, 0.1667, 0.2141], ["C", 0.1667, 0.6667, 0.2275], ["C", 0.3333, 0.0, 0.2275], ["C", 0.1667, 0.1667, 0.2275], ["C", 0.3333, 0.5, 0.2275], ["C", 0.5, 0.8333, 0.2275], ["C", 0.5, 0.3333, 0.2275], ["C", 0.6667, 0.6667, 0.2275], ["C", 0.8333, 0.0, 0.2275], ["C", 0.6667, 0.1667, 0.2275], ["C", 0.8333, 0.5, 0.2275], ["C", 0.0, 0.8333, 0.2275], ["C", 0.0, 0.3333, 0.2275], ["H", 0.1667, 0.6667, 0.2502], ["H", 0.3333, 0.0, 0.2502], ["H", 0.1667, 0.1667, 0.2502], ["H", 0.3333, 0.5, 0.2502], ["H", 0.5, 0.8333, 0.2502], ["H", 0.5, 0.3333, 0.2502], ["H", 0.6667, 0.6667, 0.2502], ["H", 0.8333, 0.0, 0.2502], ["H", 0.6667, 0.1667, 0.2502], ["H", 0.8333, 0.5, 0.2502], ["H", 0.0, 0.8333, 0.2502], ["H", 0.0, 0.3333, 0.2502], ["O", 0.4211, 0.6098, 0.7954], ["O", 0.6771, 0.8108, 0.9653], ["O", 0.6362, 0.6764, 0.6601], ["O", 0.0445, 0.6306, 0.6632], ["Si", 0.2285, 0.5861, 0.869], ["O", 0.1621, 0.6944, 0.8658], ["Si", 0.9535, 0.4709, 0.6515], ["Si", 0.623, 0.3049, 0.651], ["O", 0.177, 0.8197, 0.7692], ["O", 0.2842, 0.5719, 0.9005], ["O", 0.7139, 0.184, 0.9212], ["O", 0.4989, 0.9816, 0.617], ["O", 0.6378, 0.0267, 0.8765], ["O", 0.6359, 0.1439, 0.8289], ["Si", 0.5584, 0.9906, 0.8447], ["O", 0.7714, 0.647, 0.8664], ["Si", 0.1615, 0.0938, 0.635], ["Si", 0.3143, 0.1441, 0.7243], ["O", 0.2909, 0.2456, 0.7019], ["O", 0.8122, 0.6719, 0.6173], ["O", 0.1051, 0.4307, 0.8564], ["O", 0.2114, 0.439, 0.7191], ["O", 0.5871, 0.768, 0.7113], ["Si", 0.6532, 0.5302, 0.8448], ["Si", 0.6144, 0.6469, 0.7272], ["O", 0.026, 0.2186, 0.7518], ["O", 0.0302, 0.0549, 0.7932], ["Si", 0.7519, 0.7512, 0.8891], ["Be", 0.1427, 0.7625, 0.6464], ["Si", 0.7158, 0.3041, 0.8155], ["O", 0.6486, 0.2912, 0.7846], ["O", 0.551, 0.3981, 0.6616], ["O", 0.1502, 0.3224, 0.6162], ["Si", 0.351, 0.0212, 0.6727], ["O", 0.0634, 0.1442, 0.6564], ["O", 0.8195, 0.6685, 0.9677], ["Si", 0.645, 0.8183, 0.6789], ["O", 0.1978, 0.7186, 0.9241], ["O", 0.6762, 0.8301, 0.6157], ["Be", 0.9805, 0.0913, 0.8179], ["Si", 0.9483, 0.3078, 0.8469], ["O", 0.815, 0.1602, 0.9669], ["O", 0.3786, 0.0789, 0.7915], ["O", 0.3281, 0.0201, 0.7065], ["O", 0.1735, 0.8462, 0.9681], ["O", 0.7675, 0.6804, 0.7146], ["O", 0.012, 0.3594, 0.6606], ["O", 0.1623, 0.292, 0.9631], ["Be", 0.9682, 0.4678, 0.7878], ["O", 0.9978, 0.7051, 0.7314], ["O", 0.6966, 0.6647, 0.9194], ["O", 0.5004, 0.4313, 0.861], ["O", 0.482, 0.8307, 0.9189], ["Si", 0.2202, 0.8612, 0.8567], ["O", 0.5136, 0.1431, 0.6638], ["Be", 0.5833, 0.8739, 0.8948], ["O", 0.9082, 0.9, 0.892], ["Si", 0.2694, 0.9039, 0.7965], ["Si", 0.045, 0.6592, 0.7602], ["O", 0.3966, 0.9426, 0.8548], ["O", 0.4655, 0.2253, 0.7424], ["O", 0.3587, 0.6448, 0.8464], ["Si", 0.6874, 0.1929, 0.8885], ["O", 0.3081, 0.184, 0.6163], ["O", 0.6402, 0.6051, 0.8162], ["O", 0.1729, 0.8831, 0.8251], ["Si", 0.9316, 0.8089, 0.7217], ["O", 0.9338, 0.5882, 0.7867], ["O", 0.3121, 0.8612, 0.6592], ["O", 0.4839, 0.4917, 0.7182], ["O", 0.7089, 0.4188, 0.8358], ["O", 0.5348, 0.5249, 0.9649], ["O", 0.5589, 0.2259, 0.8847], ["O", 0.6209, 0.6415, 0.7615], ["O", 0.7863, 0.3812, 0.6626], ["O", 0.1922, 0.0933, 0.7484], ["O", 0.8667, 0.1689, 0.6184], ["O", 0.6348, 0.3062, 0.617], ["O", 0.3099, 0.16, 0.9659], ["Si", 0.0127, 0.2485, 0.638], ["O", 0.0061, 0.5629, 0.9636], ["Si", 0.3263, 0.4138, 0.7028], ["O", 0.1491, 0.8177, 0.6168], ["O", 0.8943, 0.3533, 0.8151], ["Si", 0.4264, 0.7293, 0.8171], ["Be", 0.7292, 0.7385, 0.6299], ["O", 0.8352, 0.2969, 0.8712], ["Si", 0.679, 0.1707, 0.9542], ["O", 0.3578, 0.4749, 0.6697], ["Be", 0.0991, 0.3804, 0.7425], ["Si", 0.0599, 0.9274, 0.905], ["Si", 0.4294, 0.8427, 0.6378], ["Si", 0.5009, 0.5092, 0.6518], ["O", 0.1696, 0.9381, 0.8799], ["O", 0.6351, 0.7895, 0.8788], ["O", 0.9406, 0.1586, 0.8401], ["Si", 0.1591, 0.1417, 0.9528], ["O", 0.972, 0.4777, 0.6169], ["O", 0.3454, 0.6957, 0.6188], ["O", 0.0151, 0.0093, 0.9675], ["O", 0.332, 0.6505, 0.9613], ["O", 0.2172, 0.0283, 0.6588], ["O", 0.6793, 0.3154, 0.966], ["Si", 0.4788, 0.2385, 0.7763], ["Be", 0.9589, 0.9997, 0.6789], ["Si", 0.0828, 0.7183, 0.9456], ["O", 0.921, 0.9154, 0.746], ["O", 0.8024, 0.9518, 0.6755], ["Si", 0.5331, 0.551, 0.789], ["O", 0.5794, 0.8736, 0.8268], ["O", 0.5294, 0.8464, 0.6631], ["Si", 0.0374, 0.0763, 0.7589], ["O", 0.0103, 0.9129, 0.6953], ["O", 0.4902, 0.5094, 0.6177], ["O", 0.0082, 0.7857, 0.9251], ["O", 0.1441, 0.0886, 0.9201], ["O", 0.3478, 0.8086, 0.8027], ["Be", 0.4993, 0.314, 0.8763], ["O", 0.0657, 0.505, 0.7598], ["Si", 0.6808, 0.6686, 0.9529], ["O", 0.0248, 0.9963, 0.6148], ["O", 0.528, 0.0319, 0.9655], ["O", 0.4549, 0.3732, 0.7867], ["Si", 0.3328, 0.6922, 0.9272]]}, "definitions": "The barrier for holes is the channel's valence edge less the insulator's, and that for electrons is the insulator's conduction edge less the channel's. By our own rule, the glass's valence edge passes over one filled level for every 20 anions, which in oxides usually puts it 0.2 to 0.7 eV under the highest, and with nitrogen can put it further. Its conduction edge passes over up to as many empty levels that are spread over fewer than ten atoms.", "run_times": ["r²SCAN and HSE06 on the channel's crystal (8 atoms): 8 s on 16 vCPUs (Intel Xeon).", "melt, quench and vibrations of the glass with PET-MAD, 6 runs (126 atoms): 2,245 to 2,468 s each on 4 vCPUs (AMD EPYC).", "r²SCAN relaxation of the glass in the DFT code, 6 runs (126 atoms): 110 to 371 s each on 16 vCPUs (AMD EPYC).", "levels of the glass in the DFT code, once with HSE06 and twice with dielectric-dependent PBE0, 6 runs (126 atoms): 200 to 376 s each on 16 vCPUs (AMD EPYC, Intel Xeon).", "melt and quench of the insulator on the channel with PET-MAD, 10 runs (292 atoms): 697 to 2,661 s each on 16 vCPUs (AMD EPYC, Intel Xeon).", "r²SCAN relaxation of the stack in the DFT code, 10 runs (388 atoms): 176 to 300 s each on 16 vCPUs (AMD EPYC, Intel Xeon)."]}